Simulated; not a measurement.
{"formula": "P2O5", "space_group": "Pnma", "property": "band gap", "method": {"name": "HSE06, without phonons or spin–orbit coupling, but for the values that name the coupling", "program": "dft"}, "notes": ["Coordinates of k are in the reciprocal axes of the conventional cell."], "values": {"band_gap_eV": 7.44, "gap_type": "direct", "valence_top_at": "Γ", "conduction_bottom_at": "Γ", "least_direct_gap_eV": 7.44, "band_gap_with_spin_orbit_eV": 7.44}, "measured": ["Measured on P2O5 (amorphous): optical gap 8.6 eV (UV absorption edge)."], "structure": {"cell": {"a": 9.1, "b": 4.899, "c": 7.107}, "sites": [["P", "4c", 0.0943, 0.25, 0.1582], ["P", "4c", 0.2619, 0.25, 0.7973], ["O", "4c", 0.1426, 0.25, 0.6635], ["O", "4c", 0.2257, 0.25, 0.0147], ["O", "4c", 0.4443, 0.25, 0.4133], ["O", "8d", 0.1299, 0.0017, 0.2905]], "relaxed_in": "r²SCAN+rVV10", "starting_structure": "a measured one from the Crystallography Open Database"}, "ground_state": {"method": "r²SCAN+rVV10", "program": "dft", "energy_above_hull_meV_per_atom": 0, "band_gap_eV": 6.18, "magnetic_order": "none"}, "notes_on_the_results": {"notes": ["The valence bands are as high at the zone-boundary point k = (0.5, 0, 0.5), to within 0.01 eV.", "Spin–orbit coupling doesn't change the gap in r²SCAN on this structure, and so is taken not to change HSE06's."], "on_the_method": {"known_error": "In our tests on 19 crystals other than halides to which it gave over 6 eV, HSE06 missed the measured gap, mostly an edge of absorption, by 0.65 eV on average, and was usually too narrow."}}, "run_times": {"this_property": ["HSE06 single point with band energies (28 atoms, 16 k-points, bands at 2 k-points): 46 s on 16 vCPUs (AMD EPYC).", "r²SCAN single point (28 atoms, 36 k-points): 10 s on 4 vCPUs (Intel Xeon).", "r²SCAN single point (28 atoms, 120 k-points): 5 s on 16 vCPUs (AMD EPYC).", "r²SCAN single point with band energies, 2 runs (28 atoms, 36 k-points): 8 s (bands at 65 k-points) and 8 s (bands at 20 k-points) on 16 vCPUs (AMD EPYC).", "r²SCAN+SOC single point with band energies (28 atoms, 36 k-points, with a search for the band edges): 3.8 min on 16 vCPUs (AMD EPYC).", "Together these used 80 vCPU-minutes.", "Of these, the runs added for a study of the band edges with spin–orbit coupling used 68 vCPU-minutes."]}}